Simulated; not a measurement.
{"guest": "F", "face": "tetragonal MoSi₂(110)", "about": "F on the face and between the atoms under it. That bears on whether it gathers at the face of a growing film of MoSi2, or is buried in it. The face was cut from the crystal with a = 3.22, c = 7.87 Å, with Mo and Si outermost.", "coverage": "3 F atoms in the cell, or 5.6 on each nm². One goes under the face while the others stay on their sites.", "method": "Plane-wave PAW DFT in VASP 6.6.1, with its usual datasets at 450 eV. rev-vdW-DF2 made the structures, from the proposals of the learned potential PET-MAD. RPBE, BEEF-vdW and r²SCAN+rVV10 are single points on those, with all lengths scaled to each one's own lattice. The face is an ideal one, in a small cell with no other defect, and energies are electronic unless they say otherwise. The slab is Mo18Si36, 11.4 Å thick with its lowest 18 atoms held, in a cell of 0.54 nm² by 24.9 Å. Its k-mesh is 3×3 for structures and 5×5 for energies, which are extrapolated from a Gaussian smearing of 0.2 eV, and have a dipole correction. The slab's runs have no spin, and each state was tested for a magnet from one start in rev-vdW-DF2. Against rev-vdW-DF2's, lengths are +0.5% in RPBE, +0.0% in BEEF-vdW, -0.5% in r²SCAN+rVV10. A depth is measured from the surface that a ball of radius 4 Å traces as it rolls over the film's nuclei. An atom is on the face where that is negative, shallow down to 2.15 Å, and deep from there to 4.3 Å.", "search": "PET-MAD relaxed 64 layers on the lone atom's sites, and DFT 3 of them. The layer is the lowest whose atoms all stay apart and on the face. The atom that goes under is PET-MAD's most weakly bound, among those whose removal moves no other by over 0.9 Å, if there are any. PET-MAD relaxed 374 starts of that atom, on the face and under it, and found 46 minima that leave the other atoms on their sites. DFT relaxed the lowest few of each zone, and also started in up to three shallow holes where PET-MAD has no minimum. A zone's state is the lowest that ended there. Any structure in which whole planes of the film had slid was set aside, even if lower, since these values are for the unfaulted film. PET-MAD then tried 96 bands between near minima, and 48 pushes of the atom. A top is the highest saddle that DFT converged on the lowest route that was found between two states, and was followed down on both sides. A route may begin at any site on the face whose depth is less than −0.8 Å, since moves along the face are taken to be easier. A lower state or route may exist, and a hop this near the face needn't have the bulk's barrier. Last, as a test, each buried state with a film atom over 0.6 Å off its clean site was shaken at random, by about 0.08 Å an atom, and relaxed again. One such shake can miss an unstable state.", "known_errors": ["Our check against measurements, mostly quoted ones, had only lone atoms in pure metals, with no halogen and only two on a lattice site. It added the interstitials' zero-point energies. For the deepest H's energy against the enthalpy of solution in the bulk, in 14 cases (H), rev-vdW-DF2 was off by a mean 0.11 eV (24% of their mean size), and by 21% in the changes between them, which met our mark. The first figure is 42% in RPBE, 52% in BEEF-vdW and 23% in r²SCAN+rVV10. For the face's state against the deepest, beside the enthalpy of segregation, in 15 cases (C, S, Si and H), rev-vdW-DF2 was off by a mean 0.29 eV (23% of their mean size), and by 56% in the changes between them, which missed our mark. The first figure is 25% in RPBE, 25% in BEEF-vdW and 30% in r²SCAN+rVV10. Those on a lattice site were off by 0.70 eV (50%) and 0.75 eV (79%), against measurements that we had marked beforehand as weak.", "For the barriers against measured ones, most of which are of diffusion in the bulk and were set beside the inner hop's, in 15 cases (C, H, N and O), rev-vdW-DF2 was off by a mean 0.24 eV (18% of their mean size), and by 34% in the changes between them, which missed our mark. The first figure is 17% in RPBE, 19% in BEEF-vdW and 19% in r²SCAN+rVV10.", "In random samples, the differences between a case's states and tops moved by a mean 0.01 eV (1% of their mean size) and at most 0.10 eV, in 174 cases, with two more k-points each way in rev-vdW-DF2. Lone atoms' formation energies then moved by a mean 0.01 eV (1% of their mean size) and at most 0.14 eV, in 171 cases. The Bader charges' grid wasn't tested.", "Our DFT code, a second code with its own datasets, differed on the energies between states and tops by a mean 0.02 eV (1% of their mean size) and at most 0.14 eV, in 122 cases, and in r²SCAN+rVV10 by a mean 0.02 eV (1% of their mean size) and at most 0.15 eV, in 122 cases. It didn't repeat the formation energies.", "On lattice sites, a larger slab moved those differences in rev-vdW-DF2 by a mean 0.11 eV (13% of their mean size) and at most 0.53 eV, in 18 cases, and the formation energies by a mean 0.09 eV (5% of their mean size) and at most 0.59 eV, in 20 cases.", "Between the atoms, a larger slab moved those differences in rev-vdW-DF2 by a mean 0.08 eV (4% of their mean size) and at most 0.37 eV, in 9 cases, and the formation energies by a mean 0.05 eV (4% of their mean size) and at most 0.20 eV, in 9 cases.", "With three times the starts, on the same potential, 1 of 119 states and 1 of 15 tops were new or over 0.05 eV lower."], "states": {"on the face": {"mean_formation_energy_eV": {"from": "HF less ½ H2, in the gas", "rev-vdW-DF2": -0.98, "RPBE": -0.78, "BEEF-vdW": -0.97, "r²SCAN+rVV10": -1.04, "range": "0.26 eV, 28% of their mean size", "signs": "agree"}, "in_rev-vdW-DF2": {"depth_Å": -1.68, "height_over_the_clean_face's_outermost_atoms_Å": 1.93, "nearest_neighbours_Å": {"Si": [1.68]}, "nearest_other_guest_Å": 4.54, "bader_charge_e": -0.85, "largest_move_of_a_film_atom_Å": 0.26, "strain_energy_of_the_film_without_its_guests_on_the_structures_mesh_eV": 0.44, "wavenumbers_cm-1": "92 101 546", "it_and_its_neighbours_Å": "F 0.00 0.00 1.93; Si 0.02 -0.04 0.25; F 0.00 4.54 1.93; F -3.93 2.27 1.93"}}, "shallow": "No minimum was found that leaves the other atoms on their sites. DFT's starts there ended 3 with a further guest on another site and 1 on the face.", "deep": {"energy_over_that_on_the_face_eV": {"rev-vdW-DF2": 4.87, "RPBE": 5.25, "BEEF-vdW": 5.21, "r²SCAN+rVV10": 5.2, "range": "0.38 eV, 7% of their mean size", "signs": "agree"}, "in_rev-vdW-DF2": {"depth_Å": 2.7, "height_over_the_clean_face's_outermost_atoms_Å": -2.78, "nearest_neighbours_Å": {"Si": [1.91], "Mo": [2.15, 2.17]}, "nearest_other_guest_Å": 5.37, "bader_charge_e": -0.88, "largest_move_of_a_film_atom_Å": 1.2, "strain_energy_of_the_film_without_its_guests_on_the_structures_mesh_eV": 2.98, "wavenumbers_cm-1": "302 322 378", "it_and_its_neighbours_Å": "F 0.00 0.00 -2.78; Si -0.50 -1.07 -1.27; Mo 1.00 1.82 -2.24; Mo -0.95 0.70 -4.60; F -3.82 0.85 2.11; F 0.13 -1.32 2.43"}}}, "barriers": {"rates": "By transition-state theory for one atom, at kT/h over the highest in free energy of the top and the two states, with no tunnelling or count of equivalent paths. Only that atom vibrates, harmonically and as in rev-vdW-DF2, with modes under 50 cm⁻¹ raised to that. At a top it has the two modes across its own motion.", "°C": [200, 300, 400], "from the face to the deep state": {"route": "PET-MAD's route has 9 saddles, of which DFT tried the highest 4. DFT tried the tops of 2 routes.", "inward": {"barrier_eV": {"rev-vdW-DF2": 4.98, "RPBE": 5.31, "BEEF-vdW": 5.3, "r²SCAN+rVV10": 5.4, "range": "0.42 eV, 8% of their mean size"}, "rev-vdW-DF2_zero_point_change_to_the_top_eV": 0.0, "rev-vdW-DF2_prefactor_at_300_°C_per_s": "1.2e+12", "log10_rate_constant_per_s": {"rev-vdW-DF2": [-40.9, -31.7, -25.2], "RPBE": [-44.4, -34.6, -27.6], "BEEF-vdW": [-44.3, -34.5, -27.6], "r²SCAN+rVV10": [-45.4, -35.4, -28.3], "range": [4.5, 3.7, 3.1]}}, "outward": {"no_single_barrier_or_rate": "In rev-vdW-DF2 on the structures' mesh, the route passes a minimum 0.87 eV under this state, at a depth of 0.9 Å, from which it has to climb 0.31 eV. That minimum would hold the atom, and the top's height wouldn't give the time that this way takes.", "top_over_this_state_eV": {"rev-vdW-DF2": 0.11, "RPBE": 0.06, "BEEF-vdW": 0.09, "r²SCAN+rVV10": 0.2, "range": "0.14 eV, 122% of their mean size"}}, "top_in_rev-vdW-DF2": {"depth_Å": 2.62, "height_over_the_clean_face's_outermost_atoms_Å": -2.74, "nearest_neighbours_Å": {"Mo": [2.13, 2.15], "Si": [2.36, 2.49, 2.53, 2.58]}, "nearest_other_guest_Å": 5.88, "bader_charge_e": -0.77, "largest_move_of_a_film_atom_Å": 1.76, "strain_energy_of_the_film_without_its_guests_on_the_structures_mesh_eV": 3.64, "wavenumbers_cm-1": "326 370", "it_and_its_neighbours_Å": "F 0.00 0.00 -2.74; Mo -0.86 0.73 -4.55; Mo 1.03 1.84 -2.30; Si -0.14 -1.26 -0.74; Si 0.46 -1.58 -4.60; Si -1.62 1.86 -2.18; Si 2.48 -0.40 -2.19; F -3.75 0.91 2.19; F 0.39 -1.77 2.86"}, "minima_on_its_two_sides_in_rev-vdW-DF2": {"outer": {"is": "with one of the film's atoms moved by over 1.5 Å", "depth_Å": 2.2, "eV_against_the_top_on_the_structures_mesh": -1.19}, "inner": {"is": "deep", "depth_Å": 2.7, "eV_against_the_top_on_the_structures_mesh": -0.08}}}}, "doubts": ["Some of these results are doubtful; see the notes after them."], "notes_on_the_results": {"doubts": ["The deep state may be a magnet, as its test with spin gave no usable energy.", "The deep state isn't the lowest that was found. A structure with one of the film's atoms moved by over 1.5 Å lies 1.11 eV lower, in rev-vdW-DF2 on the structures' mesh, and such structures weren't sought for themselves.", "The top before the deep state isn't on PET-MAD's lowest route, which gave none in DFT, so it may be too high. Its highest saddle lay under one of the two states.", "The top before the deep state is mainly a motion of other atoms than the one that goes in, so its prefactors are rough."]}, "run_times": ["rev-vdW-DF2 single points on a crystal at several volumes in VASP (3 atoms): 444 s on 16 vCPUs (AMD EPYC).", "RPBE single points on a crystal at several volumes in VASP (3 atoms): 72 s on 16 vCPUs (AMD EPYC).", "BEEF-vdW single points on a crystal at several volumes in VASP (3 atoms): 454 s on 16 vCPUs (AMD EPYC).", "r²SCAN+rVV10 single points on a crystal at several volumes in VASP (3 atoms): 568 s on 16 vCPUs (AMD EPYC).", "a search with the learned potential PET-MAD, 8 runs (54 to 57 atoms): 13 to 7,789 s each on 16 vCPUs (AMD EPYC, Intel Xeon).", "rev-vdW-DF2 relaxation of a slab in VASP, with the learned potential PET-MAD choosing the steps, 20 runs (54 to 57 atoms): 353 to 3,653 s each on 16 vCPUs (AMD EPYC, Intel Xeon).", "rev-vdW-DF2 single point on a slab in VASP, with Bader's charges by critic2, 6 runs (54 to 57 atoms): 416 to 982 s each on 16 vCPUs (AMD EPYC, Intel Xeon).", "RPBE, BEEF-vdW and r²SCAN+rVV10 single points on a slab in VASP, 4 runs (54 to 57 atoms): 2,159 to 2,948 s each on 16 vCPUs (AMD EPYC, Intel Xeon).", "rev-vdW-DF2 test for spin in VASP (54 atoms): 5,185 s on 16 vCPUs (AMD EPYC).", "rev-vdW-DF2 test for spin, force constants of a guest, and single point without it in VASP, 3 runs (57 atoms): 1,089 to 3,734 s each on 16 vCPUs (AMD EPYC, Intel Xeon).", "rev-vdW-DF2 search for a saddle in VASP, with the learned potential PET-MAD choosing the steps, 6 runs (57 atoms): 848 to 1,938 s each on 16 vCPUs (AMD EPYC, Intel Xeon).", "rev-vdW-DF2 band between two minima in VASP, with the learned potential PET-MAD choosing the steps, 2 runs (57 atoms): 1,698 to 3,204 s each on 32 vCPUs (AMD EPYC, Intel Xeon).", "rev-vdW-DF2 relaxations from a saddle's two sides in VASP, with the learned potential PET-MAD choosing the steps, 2 runs (57 atoms): 2,546 to 2,640 s each on 16 vCPUs (AMD EPYC).", "rev-vdW-DF2 relaxation of a molecule, and its single points in four functionals, in VASP, 2 runs (2 atoms): 132 to 278 s each on 16 vCPUs (AMD EPYC, Intel Xeon)."]}